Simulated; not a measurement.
{"formula": "Sr8Au2Sn", "space_group": "C2/m", "property": "plasma frequency and Fermi velocity", "method": {"name": "r²SCAN", "program": "The DFT code and BoltzTraP2 26.3.1", "known_error": "In our tests on 28 metals, its plasma frequencies missed the measured ones by 13% in the median and were mostly too high, most of all in the magnets Fe and FeSn, at 1.7 and 2.6 times the measured."}, "notes": ["BoltzTraP2 interpolated the bands from 1163 irreducible k-points. The sums over the Fermi surface are at 300 K, without spin–orbit coupling. The plasma frequency is Drude's, unscreened. All electrons are taken to have one mean free path λ, which isn't calculated. Correlations that make electrons heavier are left out."], "values": {"plasma_frequency_eV": 1.87, "rms_fermi_velocity_1e5_m_per_s": 3.29, "resistivity_times_mean_free_path_1e-16_ohm_m2": 49.5, "lowest_plasma_frequency_eV": 1.73, "highest_plasma_frequency_eV": 2.05, "resistivity_times_mean_free_path_along_best_axis_1e-16_ohm_m2": 43.4, "resistivity_times_mean_free_path_along_worst_axis_1e-16_ohm_m2": 56.5}, "structure": {"cell": {"a": 10.037, "b": 14.649, "c": 6.01, "beta": 103.81}, "sites": [["Sr", "4g", 0, 0.241, 0], ["Sr", "4i", 0.3727, 0, 0.1964], ["Sr", "8j", 0.1935, 0.132, 0.586], ["Au", "4h", 0, 0.3156, 0.5], ["Sn", "2a", 0, 0, 0]], "relaxed_in": "r²SCAN", "starting_structure": "a calculated one from the Alexandria database"}, "ground_state": {"method": "r²SCAN", "program": "dft", "energy_above_hull_meV_per_atom": 102, "magnetic_order": "none"}, "notes_on_the_results": {"notes": ["The plasma frequency is 2.05 eV along b, 1.82 at 18° from c and 1.73 at 18° from the normal to the bc plane, with a root mean square of 1.87. On their own k-mesh, these sums have 0.48 states per eV and atom at the Fermi level.", "The resistivity times λ is 43.4 × 10⁻¹⁶ Ω m² along b, 50.4 at 7° from [10−1] and 56.5 at 22° from [101], with a harmonic mean of 49.5."]}, "run_times": {"this_property": ["r²SCAN single point with band energies, 7 runs (11 atoms, 135 k-points): from 10 s (bands at 63 k-points) to 75 s (bands at 1,163 k-points) on 16 vCPUs, summing to 3.9 min.", "BoltzTraP2, band interpolation and Boltzmann transport, 4 runs (11 atoms, 7 bands): from 5 s (63 irreducible k-points) to 13 s (1,163 irreducible k-points) on 4 vCPUs (AMD EPYC), summing to 28 s.", "Together these used 65 vCPU-minutes."]}}